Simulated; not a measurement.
{"formula": "KIBr4", "space_group": "I4/mcm", "property": "band gap", "method": {"name": "HSE06, without phonons or spin–orbit coupling, but for the values that name the coupling", "program": "dft", "known_error": "In our tests on 150 semiconductors to which it gave 1 to 4 eV, HSE06 missed the measured gap by 0.3 eV on average, and was up to about 1 eV too narrow in ionic ones."}, "notes": ["The change that spin–orbit coupling makes to the gap is from HSE06 made self-consistent with it.", "In our tests on 16 gaps under 4 eV, HSE06 with the coupling was 0.2 eV narrower than measured on average, and it can be 1 eV narrower in an ionic crystal.", "Coordinates of k are in the reciprocal axes of the conventional cell."], "values": {"band_gap_eV": 2.54, "gap_type": "indirect", "valence_top_at": "zone-boundary point k = (0, 0, 1)", "conduction_bottom_at": "zone-boundary point k = (0.5, 0.5, 0)", "least_direct_gap_eV": 2.63, "least_direct_gap_at": "zone-boundary point k = (0, 0, 1)", "band_gap_with_spin_orbit_eV": 2.33, "least_direct_gap_with_spin_orbit_eV": 2.37}, "structure": {"cell": {"a": 7.869, "c": 13.839}, "sites": [["K", "4a", 0, 0, 0.25], ["I", "4d", 0, 0.5, 0], ["Br", "16l", 0.1738, 0.6738, 0.1355]], "relaxed_in": "r²SCAN+rVV10", "starting_structure": "a calculated one from the Alexandria database"}, "ground_state": {"method": "r²SCAN+rVV10", "program": "dft", "energy_above_hull_meV_per_atom": 0, "band_gap_eV": 2.02, "band_gap_with_spin_orbit_eV": 1.88, "magnetic_order": "none"}, "run_times": {"this_property": ["HSE06 single point with band energies, 2 runs (12 atoms): 21 s (16 k-points, bands at 1 k-point) and 28 s (3×3×3 k-mesh, bands at 7 k-points) on 16 vCPUs (Intel Xeon).", "HSE06+SOC single point with band energies (12 atoms, 16 k-points, bands at 1 k-point): 66 s on 32 vCPUs (Intel Xeon).", "Together these used 48 vCPU-minutes."]}}